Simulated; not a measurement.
{"fragment": "AlH2I", "formula": "AlH2I", "face": "NiAl(100)", "about": "Part of a network of reactions for the thermal atomic layer deposition of NiAl on itself. The slab was cut from the crystal at rev-vdW-DF2's lattice (a = 2.881 Å), and is 8.6 Å thick, with its lowest 57% of atoms held and Al outermost. In rev-vdW-DF2 its surface energy is 26% above that of the lowest face that was tried, (110), at chemical potentials midway between those of the film's equilibria with its two neighbouring solids. In rev-vdW-DF2's tests of this slab with Cl, CO and an adatom, a finer k-mesh than the energies' moved an energy of adsorption by up to 0.02 eV (1.4%), a wider cell (where the site was the same) by 0.007 eV (0.4%), and more held layers by 0.03 eV (1.9%), where the percentages are of those energies' mean size.", "method": "Plane-wave PAW DFT. rev-vdW-DF2 made the structures and vibrations, from starts that learned potentials proposed, and r²SCAN+rVV10, optB88-vdW and RPBE are single points on those structures. optB88-vdW is close kin to rev-vdW-DF2, so their agreement shows little, and RPBE has no dispersion, so it binds large fragments too weakly. A star marks what is adsorbed. Each fragment is alone in its cell on a clean face, where a film that grows is crowded and rough. Energies are electronic, with no zero-point energy unless they say so. The slab is Al48Ni36, with its lowest 48 atoms held, in a cell of 1.00 nm² by 25 Å, with a dipole correction. Its k-mesh is 2×2 shifted for structures and 3×3 shifted for energies, which are extrapolated from a Gaussian smearing of 0.2 eV. Each energy had a search for lower electronic states. rev-vdW-DF2's also tested for a magnet, and the other methods have spin only where it found one. Free molecules and solids were relaxed in rev-vdW-DF2 too, in cells and meshes of their own, and each method has one cutoff for them and the slab. Atoms count as bonded within 1.22 times the sum of their covalent radii plus 0.1 Å, and hollows of different stacking aren't told apart. Wavenumbers are with the slab held still, so by the reduced mass the stretch of a bond to one of its atoms is too low, by up to about half where that atom is much the lighter.", "search": "The learned potential PET-MAD relaxed 40 starts, which were made by docking it at random sites. It then tried 16 changes to the lowest. Another learned potential relaxed 96 more starts. DFT relaxed 5 of the proposed structures.", "known_errors": ["Against 9 binding energies of H, O and small molecules on Ru, Rh and Ir, derived from measurements, the mean absolute error was 0.33 eV (29% of the mean size) in rev-vdW-DF2, 0.49 (43%) in r²SCAN+rVV10, 0.33 (29%) in optB88-vdW and 0.29 (25%) in RPBE. In rev-vdW-DF2, all of them were too strong. RPBE's error is mostly that of NH₃ and two alkanes, which it binds too weakly or not at all. In rev-vdW-DF2, 7 differences between them of over 0.2 eV (0.61 on average) were 25% off, and 100% had the right sign. So rev-vdW-DF2 missed our pass mark (0.2 eV and 25%, with differences under 50% off and 85% right in sign). Trends between faces are barely tested. No measured case had a halogen, a precursor or a large ligand, or was on Mo or a compound.", "In all 26 whole reactions that were checked against tabulated enthalpies (of metal halides, carbonyls and RuO₄), all four methods put the way from the gaseous precursor to the film too far uphill, by a mean 1.6 to 1.9 eV a molecule (47% to 57% of the mean size). Their spread doesn't show this error, and how it's shared among the steps is unknown.", "A random 75 early fragments were searched again, about three times as hard and from another seed. In rev-vdW-DF2 that found a state over 0.1 eV lower (3% of a mean formation energy) in 6 of them, by at most 0.8 eV. The larger ones among them had had about 50 to 65 starts on PET-MAD, where later ones have 112."], "first_starts_that_became_something_else_on_PET-MAD": {"AlH2* + I*": 11, "AlH* + H* + I*": 2, "AlHI* + H*": 1}, "adsorption_energy_eV": {"reaction": "AlH2I(g) → AlH2I*", "rev-vdW-DF2": -2.85, "r²SCAN+rVV10": -3.17, "optB88-vdW": -2.81, "RPBE": -2.1, "range": "1.07 eV, 39% of their mean size (0.36 eV without RPBE)", "signs": "agree"}, "formation_energy_eV": {"reaction": "Al(solid) + HI(g) + 0.5 H2(g) → AlH2I*", "rev-vdW-DF2": -2.91, "r²SCAN+rVV10": -3.16, "optB88-vdW": -3.06, "RPBE": -2.22, "range": "0.94 eV, 33% of their mean size (0.25 eV without RPBE)", "signs": "agree"}, "desorption": {"about": "Whole, by detailed balance with an ideal gas, assuming that every collision sticks with no barrier, on 15 sites a nm². It may react sooner. The adsorbate's atoms vibrate harmonically on a rigid slab, with imaginary modes and those under 50 cm⁻¹ raised to that, which understates the entropy of what is loosely bound.", "°C": [200, 300, 400], "rev-vdW-DF2_zero_point_change_on_adsorbing_eV": 0.05, "free_energy_of_adsorption_at_10_Pa_eV": {"rev-vdW-DF2": [-1.51, -1.24, -0.97], "r²SCAN+rVV10": [-1.82, -1.55, -1.29], "optB88-vdW": [-1.46, -1.19, -0.93], "RPBE": [-0.76, -0.49, -0.22]}, "log10_rate_constant_per_s": {"rev-vdW-DF2": [-12.3, -7.1, -3.5], "r²SCAN+rVV10": [-15.6, -9.9, -5.9], "optB88-vdW": [-11.8, -6.7, -3.2], "RPBE": [-4.3, -0.5, 2.1], "range": [11.3, 9.4, 8.0], "range_without_RPBE": [3.8, 3.2, 2.7]}}, "in_rev-vdW-DF2": {"bonded": "Al to 4 Al and 1 Ni; H to 1 Al (×2); I to 1 Al", "bonds_to_the_slab_Å": {"Al1–Al(s)": [2.51, 2.76, 2.76, 2.97], "Al1–Ni(s)": [2.9], "H2–Al(s)": [1.69], "H3–Al(s)": [1.69], "I4–Al(s)": [2.78]}, "own_bonds_Å": {"Al1–H2": 1.87, "Al1–H3": 1.87, "Al1–I4": 2.73}, "bader_charge_e": -1.48, "bader_charges_e": {"Al1": 0.9, "H2": -0.83, "H3": -0.83, "I4": -0.72}, "work_function_eV": {"clean": 4.22, "with_it": 4.25}, "d_band_centre_of_the_bonded_atoms_when_clean_eV": -1.98, "largest_move_of_a_slab_atom_Å": 0.21, "wavenumbers_cm-1": "43 56 96 156 205 303 604 627 891 935 1418 1420", "poses_and_their_eV_above_it_on_the_structures_mesh": [["Al to 4 Al and 1 Ni; H to 1 Al (×2); I to 1 Al", 0.0], ["Al to 2 Al; H to 1 Al; I to 2 Al", 0.08], ["Al to 4 Al; H to 1 Al (×2)", 0.08], ["Al to 2 Al; H to 1 Al; I to 1 Al", 0.09]], "structure_Å": "Al1 0.00 0.00 1.72; H2 0.10 -1.87 1.68; H3 -0.62 1.77 1.68; I4 -2.46 -0.49 2.78; Ni(s) -0.30 -0.06 -1.16; Al(s) -0.77 2.03 0.02; Al(s) 1.85 0.37 0.07; Al(s) -2.38 -0.47 0.00; Al(s) 0.08 -2.17 0.02"}, "run_times": ["a search for a fragment's poses with the learned potential PET-MAD (88 atoms): 126 s on 16 vCPUs (AMD EPYC).", "relaxations with a learned potential, and not DFT (88 atoms): 16 s on one shared H100.", "rev-vdW-DF2 relaxation of a slab, 6 runs (84 to 88 atoms): 53 to 216 s each on 16 vCPUs (AMD EPYC, Intel Xeon).", "rev-vdW-DF2 single point on a slab, with a search for lower electronic states, 4 runs (84 to 88 atoms): 25 to 677 s each on 16 vCPUs (AMD EPYC, Intel Xeon).", "r²SCAN+rVV10 single point on a slab, with a search for lower electronic states, 2 runs (84 to 88 atoms): 171 to 214 s each on 16 vCPUs (AMD EPYC, Intel Xeon).", "optB88-vdW single point on a slab, with a search for lower electronic states, 2 runs (84 to 88 atoms): 37 to 51 s each on 16 vCPUs (AMD EPYC, Intel Xeon).", "RPBE single point on a slab, with a search for lower electronic states, 2 runs (84 to 88 atoms): 39 to 58 s each on 16 vCPUs (Intel Xeon).", "rev-vdW-DF2 force constants of an adsorbate by finite differences in the DFT code (88 atoms): 258 s on 16 vCPUs (AMD EPYC)."]}